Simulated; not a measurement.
{"title": "Sn dissolved in W₂C", "series": ["Guests in W₂C, between the sites", "Guests in W₂C, on the C site", "Guests in W₂C, on the W site", "Sn in conducting carbides, between the sites", "Sn in conducting carbides, on a metal's site", "Sn in conducting carbides, on a non-metal's site"], "method": "Plane-wave PAW DFT in our DFT code, in a neutral periodic cell of the ideal crystal, of fixed size, at 0 K, with no zero-point energy or spin–orbit coupling. The learned potential PET-OMat-S 1.0 proposed starting structures, and gives none of the values. r²SCAN relaxed them with quicker settings: a 2×2×2 k-mesh, a smearing of 0.2 eV, coarser grids, larger cores for a host's late metals, and plane waves that fade out around 390 eV. r²SCAN's energies are single points at those structures, on a 6×6×6 mesh (interpolated from a coarser one) with that cutoff at 390 eV and a search for lower electronic and magnetic states, and are extrapolated from a smearing of 0.1 eV to none. PBEsol, RPBE and optB86b-vdW gave single points on the coarse mesh, with spin only where r²SCAN has moments and with those structures stretched to each one's own lattice, and take r²SCAN's correction for the mesh.", "definitions": "A solution energy is that of putting one guest atom in the crystal, and is positive where that costs energy. The guest comes from white (β) Sn. A removed host atom goes to a reservoir at either of two limits. Each is where the host meets that pure element (body-centred cubic W; diamond) or, if that comes first, where the other element's vacancies cost nothing. Each method has its own limits, which are named as in r²SCAN. These are outer bounds, which ignore antisites, the host's other compounds and any that the guest would form. A relaxation volume is by how much the defect would swell the crystal at a fixed shape (which the bulk modulus also assumes), from the cell's pressure. The strain energy is roughly what that swelling would take off the solution energy, and hasn't been taken off. A route's highest saddle includes the making of any vacancy, and so is its activation energy in equilibrium, along its easiest direction. Routes and sites that aren't listed aren't compared, and may be lower.", "known_errors": "These solution energies haven't been checked against measurements. Interstitials' barriers in compounds haven't been checked against measurements. In compounds, activation energies were on average 51% off the measured ones, and 9 of 10 were too high. That misses our mark for the values. In tests, a final mesh 1.6 times as dense moved 9 solution energies by 0.03 eV on average (0.9% of their size, and 0.06 eV at most). Cells of twice the size moved 15 solution energies by 0.05 eV on average (1.4% of their size, and 0.19 eV at most). VASP in our DFT code's place moved 9 solution energies by 0.01 eV on average (0.3% of their size, and 0.03 eV at most).", "doubts": ["Some of these results are doubtful; see the notes after them."], "host": {"name": "W₂C", "structure": "ε-Fe₂N type, a hexagonal metal with half its octahedral holes filled", "space_group": "P-31m (162)", "r²SCAN lattice constants, Å": [5.226, 5.226, 4.745], "r²SCAN bulk modulus, GPa": 352, "supercell": "108 sites, at least 11.48 Å from their images", "formation energy, eV per atom": {"r²SCAN": -0.03, "PBEsol": -0.08, "RPBE": -0.05, "optB86b-vdW": -0.07}, "r²SCAN mean Bader charges, e": {"W": 0.89, "C": -1.78}, "r²SCAN chemical potentials, in eV from the pure elements'": {"W-rich": {"W": 0.0, "C": -0.08}, "C-rich": {"W": -0.04, "C": 0.0}}}, "sites": {"on the W site": {"solution energy, eV": {"against pure W": {"r²SCAN": 3.34, "PBEsol": 3.37, "RPBE": 3.39, "optB86b-vdW": 3.41}, "W-rich": {"r²SCAN": 3.34, "PBEsol": 3.35, "RPBE": 3.36, "optB86b-vdW": 3.39}, "C-rich": {"r²SCAN": 3.3, "PBEsol": 3.25, "RPBE": 3.31, "optB86b-vdW": 3.31}}, "agreement": "r²SCAN, PBEsol, RPBE and optB86b-vdW put its value against pure W from 3.34 to 3.41 eV, a spread of 2% of r²SCAN's value.", "in r²SCAN": {"guest's nearest atoms' distances, Å": {"C": [2.26, 2.27, 2.27], "W": [2.84, 2.86, 2.86]}, "guest's Bader charge, e": 0.84, "guest's Bader volume, Å³": 14.8, "guest's moment, μB": 0.0, "relaxation volume, Å³": 5.1, "those distances in the perfect crystal, Å": {"C": [2.1, 2.12, 2.12]}, "guest's distance from the site, Å": 0.15, "largest move of a host atom, Å": 0.19, "strain energy of the fixed cell, eV": 0.02, "atoms around the guest (x y z from it, Å)": "C -0.97 -1.69 1.14; C -0.92 1.55 -1.39; C 1.80 -0.02 -1.38; W 0.87 1.51 2.25; W -1.79 -0.08 2.23; W 0.83 -1.60 2.23; W 2.62 1.47 -0.15; W -0.04 3.01 -0.14; W 0.88 -1.50 -2.53; W -1.74 0.00 -2.53; W 0.87 1.51 -2.54; W -2.68 1.54 -0.19; W 2.67 -1.56 -0.18; W -0.02 -3.12 -0.09; W -2.69 -1.58 -0.09"}}, "on the C site": {"solution energy, eV": {"against pure C": {"r²SCAN": 7.34, "PBEsol": 7.49, "RPBE": 7.38, "optB86b-vdW": 7.28}, "W-rich": {"r²SCAN": 7.26, "PBEsol": 7.28, "RPBE": 7.28, "optB86b-vdW": 7.12}, "C-rich": {"r²SCAN": 7.34, "PBEsol": 7.49, "RPBE": 7.38, "optB86b-vdW": 7.28}}, "agreement": "r²SCAN, PBEsol, RPBE and optB86b-vdW put its value against pure C from 7.28 to 7.49 eV, a spread of 3% of r²SCAN's value.", "in r²SCAN": {"guest's nearest atoms' distances, Å": {"W": [2.45, 2.45, 2.45, 2.88, 2.88, 2.88, 3.01, 3.01, 3.01]}, "guest's Bader charge, e": -0.02, "guest's Bader volume, Å³": 16.2, "guest's moment, μB": 0.0, "relaxation volume, Å³": 18.0, "those distances in the perfect crystal, Å": {"W": [2.1, 2.1, 2.1, 2.1, 2.1, 2.1]}, "guest's distance from the site, Å": 1.4, "largest move of a host atom, Å": 0.71, "strain energy of the fixed cell, eV": 0.27, "atoms around the guest (x y z from it, Å)": "W 1.21 2.09 0.42; W -2.41 0.00 0.42; W 1.21 -2.09 0.42; W 1.84 0.00 -2.22; W -0.92 1.60 -2.22; W -0.92 -1.60 -2.22; W -0.82 1.42 2.52; W -0.82 -1.42 2.52; W 1.65 0.00 2.52; C -2.66 -1.52 -0.97; C -2.66 1.52 -0.97; C 0.02 3.07 -0.97; C 0.02 -3.07 -0.97; C 2.65 -1.55 -0.97; C 2.65 1.55 -0.97; C 0.00 0.00 -3.25; W -1.72 -2.98 0.23; W -1.72 2.98 0.23; W 3.44 0.00 0.23", "each Wyckoff site's energy over the lowest, with the quicker settings, eV": [["1a", 0.0], ["2d", 0.52]]}}, "added, as an interstitial": {"solution energy, eV": {"r²SCAN": 8.26, "PBEsol": 8.01, "RPBE": 8.19, "optB86b-vdW": 7.85}, "agreement": "r²SCAN, PBEsol, RPBE and optB86b-vdW put it from 7.85 to 8.26 eV, a spread of 5% of r²SCAN's value.", "in r²SCAN": {"form": "The guest lies off the sites, 2.11 Å from the nearest.", "guest's nearest atoms' distances, Å": {"C": [2.36, 2.36, 3.01, 3.01, 3.02, 3.02, 3.02, 3.02], "W": [2.57, 2.57, 2.57, 2.57, 2.57, 2.57]}, "guest's Bader charge, e": 0.37, "guest's Bader volume, Å³": 14.2, "guest's moment, μB": 0.0, "relaxation volume, Å³": 20.0, "atoms around the guest (x y z from it, Å)": "C 0.00 0.00 2.36; C 0.00 0.00 -2.36; W 2.12 0.00 -1.44; W -1.06 1.84 -1.44; W -1.06 -1.84 -1.44; W -2.12 0.00 1.44; W 1.06 1.84 1.44; W 1.06 -1.84 1.44; C 0.00 -3.01 0.00; C -2.61 -1.51 0.00; C 2.61 -1.51 0.00; C -2.61 1.51 0.00; C 2.61 1.51 0.00; C 0.00 3.02 0.00", "strain energy of the fixed cell, eV": 0.33}}}, "compared": {"W-rich": {"lowest of these sites": {"r²SCAN": "W site", "PBEsol": "W site", "RPBE": "W site", "optB86b-vdW": "W site"}, "each route's highest saddle over the guest on its lowest site, or in a pair with a vacancy where that lies lower, eV": {"as an interstitial": {"r²SCAN": 5.75, "PBEsol": 5.62, "RPBE": 5.63, "optB86b-vdW": 5.4}, "by W vacancies": {"r²SCAN": 3.72, "PBEsol": 4.3, "RPBE": 3.67, "optB86b-vdW": 3.99}}, "such a pair's depth under the lowest site, with its vacancy paid for and with no clusters, eV": {"on W sites": {"r²SCAN": 0.01, "PBEsol": -0.49, "RPBE": 0.01, "optB86b-vdW": -0.24}}, "lowest of these routes": {"r²SCAN": "by W vacancies", "PBEsol": "by W vacancies", "RPBE": "by W vacancies", "optB86b-vdW": "by W vacancies"}}, "C-rich": {"lowest of these sites": {"r²SCAN": "W site", "PBEsol": "W site", "RPBE": "W site", "optB86b-vdW": "W site"}, "each route's highest saddle over the guest on its lowest site, or in a pair with a vacancy where that lies lower, eV": {"as an interstitial": {"r²SCAN": 5.83, "PBEsol": 5.72, "RPBE": 5.74, "optB86b-vdW": 5.48}, "by W vacancies": {"r²SCAN": 3.72, "PBEsol": 4.2, "RPBE": 3.67, "optB86b-vdW": 3.91}}, "such a pair's depth under the lowest site, with its vacancy paid for and with no clusters, eV": {"on W sites": {"r²SCAN": 0.06, "PBEsol": -0.38, "RPBE": 0.06, "optB86b-vdW": -0.16}}, "lowest of these routes": {"r²SCAN": "by W vacancies", "PBEsol": "by W vacancies", "RPBE": "by W vacancies", "optB86b-vdW": "by W vacancies"}}}, "notes_on_the_results": {"doubts": ["With the quicker settings r²SCAN also found a structure 0.14 eV under the lowest interstitial, in which the defect has come apart or disordered the host. It isn't counted.", "The route as an interstitial has doubts, which its own record lists.", "The route by W vacancies has doubts, which its own record lists."]}, "run_times": ["r²SCAN relaxation of the perfect supercell, in our DFT code (108 atoms): 67 s on 16 vCPUs (AMD EPYC).", "r²SCAN single points at the full cutoff, on the fine mesh with a search for lower electronic states, and on the coarse mesh, in our DFT code (108 atoms): 390 s on 32 vCPUs (AMD EPYC).", "single points in PBEsol, RPBE, optB86b-vdW, in our DFT code (108 atoms): 149 s on 8 vCPUs (AMD EPYC).", "relaxations of a reference crystal or molecule in each functional, in our DFT code, 8 runs (1 to 9 atoms): 4 to 70 s each on 8 vCPUs (AMD EPYC).", "a search for single sites' forms with the learned potential PET-OMat-S 1.0, which only proposes structures, 2 runs (108 atoms): 74 to 179 s each on 4 vCPUs (AMD EPYC).", "r²SCAN relaxations of one site, in our DFT code, 2 runs (108 atoms): 77 to 324 s each on 8 vCPUs (AMD EPYC).", "r²SCAN single points at the full cutoff, on the fine mesh with a search for lower electronic states, and on the coarse mesh, in our DFT code, 8 runs (108 to 109 atoms): 29 to 37 s each on one H100.", "single points in PBEsol, RPBE, optB86b-vdW, in our DFT code, 3 runs (108 to 109 atoms): 10 to 37 s each on one H100.", "a search for forms and paths with the learned potential PET-OMat-S 1.0, which only proposes structures, 2 runs (109 atoms): 1,384 to 1,451 s each on 8 vCPUs (AMD EPYC).", "a stretch of the search for the lowest path, which is many r²SCAN relaxations and elastic bands, in our DFT code (109 atoms): 809 s on one H100."]}